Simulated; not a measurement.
{"formula": "Ba2ZnRhO6", "space_group": "Fm-3m", "property": "infrared spectrum", "method": {"name": "r²SCAN, from the harmonic vibrations at Γ and the Born charges, with those charges from Berry phases, and with the electronic permittivity in HSE06", "program": "dft", "known_error": "In our tests of r²SCAN on 200 measured infrared and Raman lines of 41 crystals, half of the frequencies were within 1.6% and nine in ten within 7%, soft ones worst, but no intensity was compared with a measurement; none of those tests was on a magnet."}, "notes": ["In our tests HSE06's electronic permittivity was 5% below the measured one in MnO, and 7 to 25% below PBEsol+U's in four oxides.", "By symmetry, the optical modes are A1g + Eg + 2T2g, seen in Raman spectra alone; 4T1u, seen in infrared spectra alone; and T1g + T2u, seen in neither.", "Only a few kinds of bond are examined in naming a mode's motion, so it may also stretch others.", "The magnetic order has less symmetry than the atoms, and the modes are averaged over its domains, so any splitting that it causes is left out.", "The lines are at their harmonic, transverse frequencies. Stability away from Γ wasn't calculated. Intensities are areas, averaged over directions and for a mole of the formula as it's written. A relative one has the largest as 100, and is null where symmetry forbids the line. Only the main shares of the kinetic energy are given.", "The remaining notes are on the crystal's structure and ground state.", "r²SCAN can choose the wrong magnetic order, or give one to a crystal that really has none."], "caution": "The crystal's structure or ground state is in some doubt; see the notes after the results.", "structure": {"cell": {"a": 8.07}, "sites": [["Ba", "8c", 0.25, 0.25, 0.25], ["Zn", "4a", 0, 0, 0], ["Rh", "4b", 0.5, 0.5, 0.5], ["O", "24e", 0.2595, 0, 0]], "relaxed_in": "r²SCAN", "starting_structure": "a calculated one from the Alexandria database"}, "values": {"infrared_active_lines": 4, "strongest_line_cm-1": 543, "its_intensity_km_per_mol": 5109, "total_intensity_km_per_mol": 11912, "highest_polar_longitudinal_frequency_cm-1": 661, "lines": [{"frequency_cm-1": 121, "symmetry": "T2g", "relative_intensity": null, "raman_active": true, "kinetic_energy": "Ba 100%"}, {"frequency_cm-1": 132, "symmetry": "T1g", "relative_intensity": null, "raman_active": false, "kinetic_energy": "O 100%"}, {"frequency_cm-1": 137, "symmetry": "T1u", "relative_intensity": 1, "raman_active": false, "kinetic_energy": "Ba 45%, Zn 33%, Rh 15%"}, {"frequency_cm-1": 161, "symmetry": "T1u", "relative_intensity": 78, "raman_active": false, "kinetic_energy": "Zn 51%, O 34%"}, {"frequency_cm-1": 245, "symmetry": "T2u", "relative_intensity": null, "raman_active": false, "kinetic_energy": "O 100%"}, {"frequency_cm-1": 341, "symmetry": "T1u", "relative_intensity": 54, "raman_active": false, "kinetic_energy": "O 52%, Rh 45%"}, {"frequency_cm-1": 375, "symmetry": "T2g", "relative_intensity": null, "raman_active": true, "kinetic_energy": "O 100%"}, {"frequency_cm-1": 403, "symmetry": "Eg", "relative_intensity": null, "raman_active": true, "kinetic_energy": "O 100%", "motion": "stretches Rh–O"}, {"frequency_cm-1": 543, "symmetry": "T1u", "relative_intensity": 100, "raman_active": false, "kinetic_energy": "O 89%", "motion": "stretches Rh–O"}, {"frequency_cm-1": 674, "symmetry": "A1g", "relative_intensity": null, "raman_active": true, "kinetic_energy": "O 100%", "motion": "stretches Rh–O"}]}, "ground_state": {"method": "r²SCAN", "program": "dft", "energy_above_hull_meV_per_atom": 0, "magnetic_order": "antiferromagnetic"}, "notes_on_the_results": {"notes": ["The Born charges, as means over directions and each element's atoms, are 2.78 for Ba, 4.15 for Zn, 6.62 for Rh and −2.72 for O. A line's dipole needn't follow from the mean Born charges, since their principal values run from −4.34 to −1.92 for O. A flat surface's strongest phonon polariton, at which the permittivity is −1, lies at 644 cm⁻¹.", "The remaining notes are on the crystal's structure and ground state.", "Without a U, the gap in r²SCAN of a compound with moments on an open d shell can be several times too narrow.", "The ground state leaves out spin–orbit coupling, which is strong on Rh, and can change or remove the moments, and with them the order and any gap."]}, "run_times": {"this_property": ["r²SCAN finite-difference Γ-point phonons with their ground state (20 atoms, 150 k-points, spin-polarised): 4.8 min on 16 vCPUs (Intel Xeon).", "r²SCAN single point with Berry-phase polarisation, 13 runs (20 atoms, 245 k-points, spin-polarised): 6 s to 2.2 min each on 16 vCPUs, summing to 8.6 min.", "HSE06 single point (20 atoms, 36 k-points, spin-polarised): 20 s on 16 vCPUs (AMD EPYC).", "HSE06 DFPT permittivity and Born charges with their ground state (20 atoms, 36 k-points, further k-points of its own for the field's response, spin-polarised): 7.5 min on 32 vCPUs (Intel Xeon).", "Together these used 7.7 vCPU-hours."]}}